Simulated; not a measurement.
{"formula": "BaPtSi", "space_group": "P2_1/c", "property": "electric field gradients and quadrupole couplings", "method": {"name": "r²SCAN", "program": "dft", "known_error": "These runs use's own PAW data, which differ from the ground state's."}, "notes": ["The gradients are for atoms at rest. Vzz is the tensor's principal value of largest size. A coupling is the size of eQVzz/h, for the isotope's tabulated quadrupole moment Q (Stone, IAEA, INDC(NDS)-0833, 2021).", "Spin–orbit coupling is left out, which can move the gradients at and beside Pt. In our tests it moved some heavy elements' by next to nothing, and Bi's in Bi₂Se₃ by over half.", "We haven't compared a gradient at Pt with measurement, so the known error doesn't cover it."], "caution": "Some of these results are doubtful; see the notes after them.", "values": {"sites": {"Ba": {"Vzz_1e21_V_per_m2": -6.04, "asymmetry": 0.8, "isotope": "137Ba", "quadrupole_coupling_size_MHz": 34.5, "highest_NQR_line_MHz": 19.0}, "Pt": {"Vzz_1e21_V_per_m2": 37.6, "asymmetry": 0.26, "Vzz_axis": "at 79° to its shortest bond (to Si)"}, "Si": {"Vzz_1e21_V_per_m2": -3.71, "asymmetry": 0.75}}}, "structure": {"cell": {"a": 6.658, "b": 6.749, "c": 7.865, "beta": 118.77}, "sites": [["Ba", "4e", 0.1851, 0.1315, 0.3815], ["Pt", "4e", 0.3947, 0.608, 0.321], ["Si", "4e", 0.3178, 0.6455, 0.5884]], "relaxed_in": "r²SCAN", "starting_structure": "a calculated one from the Alexandria database"}, "ground_state": {"method": "r²SCAN", "program": "dft", "energy_above_hull_meV_per_atom": 80, "magnetic_order": "none"}, "notes_on_the_results": {"notes": ["By Löwdin's projections in the DFT code, Pt's d orbitals hold 9.01 electrons, and dxy + dx²−y² − (dxz + dyz)/2 − dz² is −0.23, with z along the axis of Vzz. These counts move charge from anions to cations, so they compare only between sites with like neighbours, and to about 0.03 electron. A positive imbalance makes Vzz more positive, but uneven p orbitals, which aren't counted, often outweigh it.", "The gradient at Pt is what is left of large parts that cancel.", "At Ba and Si, a coarser mesh of k-points may change the gradient by up to a quarter, or by 0.04 × 10²¹ V/m² where it is small.", "Where the asymmetry is near 1, Vzz's sign and axis say little.", "The remaining notes are on the crystal's structure and ground state.", "The crystal lies 80 meV per atom above another structure of this formula, one from the Materials Project in space group P2_13."]}, "run_times": {"this_property": ["r²SCAN single point with electric field gradients (12 atoms, 576 k-points): 82 s on 4 vCPUs (Intel Xeon).", "r²SCAN single point with electric field gradients on a coarser k-mesh as a check (12 atoms, 300 k-points): 40 s on 4 vCPUs (Intel Xeon).", "r²SCAN single point (12 atoms, 300 k-points): 35 s on 16 vCPUs (Intel Xeon).", "Together these used 17 vCPU-minutes."]}}